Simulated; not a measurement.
{"formula": "TaPd4Zn5", "space_group": "P4/mmm", "property": "relaxed structure and formation energy", "method": {"name": "r²SCAN", "program": "dft", "known_error": "On alloys and other crystals with few anions or none in our tests, it missed measured formation enthalpies by 0.05 eV per atom and volumes by 1.5% on average. Its competing phases and elements may have used any of our builds. Put on one zero, their energies agreed within 0.13 meV per atom in nine of ten, but about one magnetic run in fifty ended in another state."}, "notes": ["A learned potential took the relaxation's first steps, and DFT finished it. No distortion of lower symmetry was looked for, except any that an order of spins or orbitals brings, so the crystal may be unstable against one.", "The values with spin–orbit coupling rest on a further run, with no atom moved. All the others leave it out.", "The hull is built from a list of measured and predicted phases of these elements, in the same method. Most of those were relaxed by a learned potential and then loosely by DFT, which in a few left the potential's cell as it was.", "In our tests the cohesive energies of 22 transition metals missed by 0.4 eV per atom on average, and a compound carries its elements' errors in proportion.", "The states at the Fermi level are averaged over about 0.1 eV.", "A label such as Pd1 counts that element's sites, in the structure's order.", "The formation energy is relative to bcc Ta, fcc Pd (ferromagnetic in r²SCAN, unlike the real metal; the moments lower that metal by about 10 meV per Pd atom) and hcp Zn.", "Our list of phases has no other structure of this formula, so none was compared."], "values": {"formation_energy_eV_per_atom": -0.46, "energy_above_hull_meV_per_atom": 45, "cohesive_energy_eV_per_atom": 3.63, "band_gap_eV": 0.0, "states_at_fermi_level_per_eV_per_atom": 0.3, "unenhanced_sommerfeld_coefficient_mJ_per_K2_per_mol_of_atoms": 0.72, "density_g_per_cm3": 10.85, "volume_Å3_per_atom": 14.29, "magnetic_order": "none", "formation_energy_with_spin_orbit_eV_per_atom": -0.457, "band_gap_with_spin_orbit_eV": 0.0, "states_at_fermi_level_with_spin_orbit_per_eV_per_atom": 0.31, "dimensions_of_bonding": 3, "is_polar": false, "nearest_neighbours_Å": {"Pd–Zn": 2.62, "Ta–Zn": 2.8}, "neighbours": {"Ta": "8 Zn at 2.80 Å and 4 Ta at 2.90 Å [cuboctahedron]", "Pd1": "8 Zn (4 at 2.62 and 4 at 2.63 Å) and 4 Pd at 2.90 Å", "Pd2": "8 Zn (4 at 2.63 and 4 at 2.64 Å) and 4 Pd at 2.90 Å", "Zn1": "8 Pd at 2.63 Å and 4 Zn at 2.90 Å", "Zn2": "4 Pd at 2.63 Å, 4 Ta at 2.80 Å and 4 Zn at 2.90 Å", "Zn3": "8 Pd (4 at 2.62 and 4 at 2.64 Å) and 4 Zn at 2.90 Å"}, "shortest_distances_of_other_pairs_Å": {"Ta–Pd": 3.56}, "lowest_mixture_of_other_formulas": [{"formula": "PdZn", "space_group": "P4/mmm", "share_of_atoms": 0.8, "formation_energy_eV_per_atom": -0.596, "structure_is_from": "the Materials Project"}, {"formula": "Ta6Zn7", "space_group": "R-3m", "share_of_atoms": 0.13, "formation_energy_eV_per_atom": -0.154, "structure_is_from": "the Materials Project"}, {"formula": "Ta4Zn3", "space_group": "P6/mmm", "share_of_atoms": 0.07, "formation_energy_eV_per_atom": -0.128, "structure_is_from": "Alexandria"}], "energy_above_that_mixture_meV_per_atom": 45}, "structure": {"cell": {"a": 2.903, "c": 16.96}, "sites": [["Ta", "1a", 0, 0, 0], ["Pd", "2g", 0, 0, 0.2096], ["Pd", "2g", 0, 0, 0.4028], ["Zn", "1d", 0.5, 0.5, 0.5], ["Zn", "2h", 0.5, 0.5, 0.1125], ["Zn", "2h", 0.5, 0.5, 0.3053]], "relaxed_in": "r²SCAN", "before_relaxation": {"source": "a calculated one from the Alexandria database", "space_group": "P4/mmm", "cell": {"a": 2.969, "c": 16.763}, "sites": [["Ta", "1a", 0, 0, 0], ["Pd", "2g", 0, 0, 0.2094], ["Pd", "2g", 0, 0, 0.4023], ["Zn", "1d", 0.5, 0.5, 0.5], ["Zn", "2h", 0.5, 0.5, 0.1123], ["Zn", "2h", 0.5, 0.5, 0.3049]]}}, "notes_on_the_results": {"notes": ["No lower state came from starting with parallel or opposed spins."]}, "run_times": {"relaxation_and_ground_state": ["The learned potential PET-MAD, first guess at the structure, which DFT may not use (10 atoms): 15 s on 4 vCPUs (AMD EPYC).", "r²SCAN single point, 6 runs (10 atoms): from 8 s (288 k-points, light settings) to 17 s (288 k-points, spin-polarised, light settings) on 4 vCPUs (AMD EPYC), summing to 82 s.", "r²SCAN single point, 4 runs (20 atoms, 144 k-points, spin-polarised, light settings): 14 to 17 s each on 16 vCPUs (AMD EPYC), summing to 61 s.", "r²SCAN relaxation (10 atoms, 324 k-points, 4 steps): 9 s on 16 vCPUs (AMD EPYC).", "r²SCAN single point with band energies (10 atoms, 392 k-points, bands at 175 k-points): 11 s on 16 vCPUs (AMD EPYC).", "r²SCAN single point with density of states (10 atoms, 162 k-points, 1,296-point k-mesh for the density of states): 16 s on 4 vCPUs (AMD EPYC).", "r²SCAN+SOC single point with density of states (10 atoms, 162 k-points, 1,296-point k-mesh for the density of states): 24 s on 16 vCPUs (AMD EPYC).", "Together these used 36 vCPU-minutes."]}}